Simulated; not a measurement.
{"formula": "C8H5KO4", "space_group": "Pca2_1", "property": "lattice thermal conductivity", "of": {"temperature_K": 600}, "method": {"name": "the phonons' Boltzmann equation with three-phonon, four-phonon and isotope scattering, and wave-like tunnelling between branches, on forces from r²SCAN+rVV10", "program": "The DFT code, phono3py 4.13 and FourPhonon 1.3, with our own scripts for the force constants", "known_error": "In our tests near 300 K, some in PBEsol, crystals that were too anharmonic for this method or had imaginary modes came out at 0.3 to 4 times the measured value."}, "notes": ["An element's sites are numbered in the order in which the structure lists them.", "Wavevectors q are in the reciprocal axes of the conventional cell.", "The remaining notes are on the crystal's structure and ground state.", "The gap in r²SCAN+rVV10 is typically 20 to 30% too narrow, by our tests."], "caution": "Some of these results are doubtful; see the notes after them.", "structure": {"cell": {"a": 9.493, "b": 13.056, "c": 6.332}, "sites": [["K", "4a", 0.095, 0.0368, 0.0106], ["H", "4a", 0.0496, 0.5325, 0.1375], ["H", "4a", 0.1194, 0.7829, 0.2048], ["H", "4a", 0.1501, 0.5888, 0.5888], ["H", "4a", 0.2602, 0.4763, 0.3397], ["H", "4a", 0.2697, 0.3029, 0.492], ["C", "4a", 0.0534, 0.4565, 0.2065], ["C", "4a", 0.063, 0.2611, 0.387], ["C", "4a", 0.056, 0.7076, 0.7733], ["C", "4a", 0.059, 0.6104, 0.6815], ["C", "4a", 0.0712, 0.1589, 0.4957], ["C", "4a", 0.1711, 0.4252, 0.3204], ["C", "4a", 0.1767, 0.3276, 0.4071], ["C", "4a", 0.177, 0.7788, 0.7469], ["O", "4a", -0.0016, 0.8527, 0.1657], ["O", "4a", 0.1481, 0.0917, 0.4165], ["O", "4a", 0.1621, 0.8723, 0.7435], ["O", "4a", 0.2013, 0.7317, 0.2284]], "relaxed_in": "r²SCAN+rVV10", "starting_structure": "a measured one from the Crystallography Open Database"}, "values": {"conductivity_W_per_m_K": null}, "ground_state": {"method": "r²SCAN+rVV10", "program": "dft", "energy_above_hull_meV_per_atom": 163, "magnetic_order": "none"}, "notes_on_the_results": {"notes": ["The conductivity isn't settled, since the calculation gives its phonons a mean width of 25.3% of their frequencies, counting none as over 100%, which is too wide for the method, whose limit is 8%. That width may be the method's error, since the crystal has stiff bonds, with phonons up to 3197 cm⁻¹, and where such bonds swing, as in a molecular ion, this method can overstate four-phonon scattering. Without four-phonon scattering, whose calculated rates are unsure once they are so high, the mean width would be 5.7%. The fitted force constants give no imaginary phonon.", "Much of the heat would pass by tunnelling between modes, which this method overestimates in a crystal of weakly bound layers, chains or molecules. The solution itself came to 1.63 W/(m K), as a mean over directions. That and the figures below may be far off, and count as no values. In our tests, crystals that were too anharmonic mostly came out at 0.4 to 0.9 times their measured conductivities, but CuI at 4 times. The force constants were fitted to the forces in 70 randomly displaced supercells, with Born charges found by perturbation theory with r²SCAN.", "By direction, the solution came to 2.26 W/(m K) along a, 1.68 along b and 0.94 along c. The lowest isn't settled, since much of it is tunnelling between modes, which this method overestimates across weakly bound layers or chains.", "The heat capacity is 2.54 MJ/(m³ K). In displacements as large as classical thermal motion's, the cubic forces are 18% of the harmonic ones. The strongest bonds set that figure, which says little of a loosely held atom. Over all the modes, most of which carry little heat, the phonons' widths are on average 25.3% of their frequencies, and would be 5.7% without four-phonon scattering. Four-phonon collisions make 37% of the scattering of those that carry the heat.", "Half of the heat is carried by phonons below 30 cm⁻¹, and nine tenths below 121, in a spectrum that reaches 3197 and whose widest gap runs from 1697 to 2452. Half is carried by free paths of over 2.6 nm, in modes that hold 0.46% of the heat capacity. Half is carried by phonons that are faster than 1.7 km/s, and half by those that live longer than 1.4 ps. These medians follow whichever modes still carry the heat, so more scattering can raise them.", "By frequency, in steps of 50 cm⁻¹ from zero, the shares of the heat are 82, 7, 3, 3, 1, 0, 0 and 0%, with 5% above 400. By branch, counted from the lowest at each wavevector, the first 6 carry 36, 27, 15, 3, 1 and 1%, and the other 210 together 18%.", "These are the 8 modes with the largest shares of the heat on this mesh of 45 wavevectors, each with its number of equivalent wavevectors, its frequency, speed and lifetime, and their joint share: branch 3 at q = (0, 0, 1/5), ×2, 35 cm⁻¹, 2.8 km/s, 1.8 ps, 7.6%; branch 1 at q = (0, 1/3, 1/5), ×4, 23 cm⁻¹, 1.6 km/s, 2.9 ps, 6.4%; branch 2 at q = (0, 1/3, 1/5), ×4, 31 cm⁻¹, 2.0 km/s, 1.5 ps, 5.7%; branch 2 at q = (1/3, 1/3, 0), ×4, 29 cm⁻¹, 1.9 km/s, 1.4 ps, 5.2%; branch 1 at q = (1/3, 1/3, 0), ×4, 22 cm⁻¹, 1.9 km/s, 1.4 ps, 5.0%; branch 1 at q = (0, 1/3, 0), ×2, 15 cm⁻¹, 1.8 km/s, 3.8 ps, 5.0%; branch 2 at q = (0, 0, 1/5), ×2, 25 cm⁻¹, 2.2 km/s, 1.8 ps, 4.9%; branch 2 at q = (0, 1/3, 0), ×2, 20 cm⁻¹, 2.2 km/s, 2.3 ps, 4.6%. The modes nearest Γ also stand for the longer waves that the mesh misses, so their shares, and those of the lowest frequencies, depend on the mesh. The four-phonon rates are sampled at random, so the lifetime and share of a mode that is scattered mostly that way can be far off.", "It would be 5% higher without four-phonon scattering, the same with one isotope of each element, and the same by relaxation times, which treat every collision as resisting the flow. Tunnelling between modes gives 95% of it, or 1.5 W/(m K), which is left out of the shares of the heat above. In grains of 100 nm, whose walls scatter every phonon, it is 1.62 W/(m K), or 99% as much. That includes 1.5 W/(m K) of tunnelling, which was calculated again with the walls' scattering added to the modes' widths. Of the heat in those grains, tunnelling aside, half is carried below 30 cm⁻¹ and nine tenths below 126, and the lowest three branches carry 76%. Tunnelling isn't calculated again for the mean values without four-phonon scattering and with one isotope of each element, but is held at 1.5 W/(m K).", "By the fitted force constants, the lowest optical mode at Γ is 45 cm⁻¹, moving the atoms mostly along a, with 44% of its kinetic energy on C, 27% on O and 26% on K; and the lowest mode of the waves that double the cell, at q = (0, 1/2, 0), is 21 cm⁻¹, moving the atoms mostly along c, with 43% of its kinetic energy on O (15% on O3 and 11% on O2), 28% on K and 28% on C. Under 40 cm⁻¹ the fit can be off by tens of cm⁻¹, and can hide a weak instability. A mode can be low because its atoms are heavy, so these shares needn't show which atom is held most loosely.", "At 600 K its phonons are strongly damped. Heat then also shifts their frequencies, which is left out, and can change the value by a third or more. The widths and the four-phonon share may be too high, and the conductivity too low, since the crystal has stiff bonds, with phonons up to 3197 cm⁻¹, and where such bonds swing, as in a molecular ion, this method can overstate four-phonon scattering. Hydrogen's zero-point motion is large, and its effect on the force constants is left out. In our test, r²SCAN gave LiH 1.5 times its measured conductivity, and NaH 3 times a pressed pellet's.", "In its harmonic spectrum, by frozen waves, a mode at Γ or on the zone's boundary is too soft, beside the calculation's noise, to be sure of its frequency or that it's real."]}, "run_times": {"this_property": ["Drawing of randomly displaced supercells: 13 s on 4 vCPUs (AMD EPYC).", "r²SCAN+rVV10 single point, 74 runs: from 13 s (216 atoms, 2 k-points) to 1.8 min (360 atoms, 2 k-points) on 16 vCPUs (Intel Xeon), summing to 42 min.", "r²SCAN DFPT permittivity and Born charges with their ground state (72 atoms, 12 k-points, further k-points of its own for the field's response): 62 s on 16 vCPUs (Intel Xeon).", "phono3py and FourPhonon, phonon Boltzmann transport with three-phonon scattering and randomly sampled four-phonon processes, after a fit of force constants to given forces (72 atoms, 45 three-phonon q-points): 33 min on 32 vCPUs (Intel Xeon).", "Together these used 29 vCPU-hours."]}}